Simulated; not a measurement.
{"formula": "MgMn2Fe2(PO4)4", "space_group": "Pm", "property": "relaxed structure and formation energy", "method": {"name": "r²SCAN+U (U = 1.7 eV on Mn and 2.5 eV on Fe)", "program": "dft", "known_error": "On oxides and halides with a U in our tests, it missed measured formation enthalpies by 0.03 eV per atom and volumes by 1% on average. Its competing phases and elements may have used any of our builds. Put on one zero, their energies agreed within 0.13 meV per atom in nine of ten, but about one magnetic run in fifty ended in another state."}, "notes": ["A learned potential took the relaxation's first steps, and DFT finished it. No distortion of lower symmetry was looked for, except any that an order of spins or orbitals brings, so the crystal may be unstable against one.", "The hull is built from a list of measured and predicted phases of these elements, in the same method. Most of those were relaxed by a learned potential and then loosely by DFT, which in a few left the potential's cell as it was.", "The energies of the metals with a U, and of O₂, F₂ and Cl₂, each have a shift that is fitted to measured formation enthalpies.", "The states at the Fermi level are averaged over about 0.1 eV.", "A label such as Mn1 counts that element's sites, in the structure's order.", "The formation energy is relative to hcp Mg, Mn's fitted energy, Fe's fitted energy, black P (measured enthalpies usually start from red P or else from white P, which lies higher) and O₂'s fitted energy.", "r²SCAN+U can choose the wrong magnetic order, or give one to a crystal that really has none."], "caution": "Some of these results are doubtful; see the notes after them.", "structure": {"cell": {"a": 4.975, "b": 5.883, "c": 10.087, "beta": 91.06}, "sites": [["Mg", "1a", -0.0008, 0, -0.0027], ["Mn", "1a", 0.4082, 0, 0.8114], ["Mn", "1b", 0.8346, 0.5, 0.7588], ["Fe", "1a", 0.9847, 0, 0.3392], ["Fe", "1b", 0.4659, 0.5, 0.2881], ["P", "1a", 0.5244, 0, 0.1588], ["P", "1a", 0.8416, 0, 0.64], ["P", "1b", 0.0286, 0.5, 0.4584], ["P", "1b", 0.3032, 0.5, 0.9641], ["O", "1a", 0.1397, 0, 0.6636], ["O", "1a", 0.2157, 0, 0.1629], ["O", "1a", 0.6093, 0, 0.0117], ["O", "1a", 0.7602, 0, 0.4959], ["O", "1b", 0.0801, 0.5, 0.6078], ["O", "1b", 0.2845, 0.5, 0.1146], ["O", "1b", 0.5908, 0.5, 0.916], ["O", "1b", 0.7278, 0.5, 0.4305], ["O", "2c", 0.1498, 0.2847, 0.9083], ["O", "2c", 0.1749, 0.2991, 0.3868], ["O", "2c", 0.6543, 0.2057, 0.2298], ["O", "2c", 0.7009, 0.1985, 0.7167]], "relaxed_in": "r²SCAN+U (U = 1.7 eV on Mn and 2.5 eV on Fe)", "before_relaxation": {"source": "a calculated one from the Alexandria database", "space_group": "Pm", "cell": {"a": 5.067, "b": 5.98, "c": 10.197, "beta": 90.21}, "sites": [["Mg", "1a", 0, 0, 0], ["Mn", "1a", 0.412, 0, 0.816], ["Mn", "1b", 0.815, 0.5, 0.7529], ["Fe", "1a", 0.9889, 0, 0.3393], ["Fe", "1b", 0.4643, 0.5, 0.2872], ["P", "1a", 0.522, 0, 0.1595], ["P", "1a", 0.8539, 0, 0.6432], ["P", "1b", 0.0221, 0.5, 0.4561], ["P", "1b", 0.3, 0.5, 0.9625], ["O", "1a", 0.1473, 0, 0.6676], ["O", "1a", 0.2163, 0, 0.1609], ["O", "1a", 0.6137, 0, 0.0124], ["O", "1a", 0.7647, 0, 0.5026], ["O", "1b", 0.0616, 0.5, 0.6076], ["O", "1b", 0.2916, 0.5, 0.1125], ["O", "1b", 0.5856, 0.5, 0.9095], ["O", "1b", 0.7257, 0.5, 0.428], ["O", "2c", 0.1506, 0.2852, 0.9093], ["O", "2c", 0.1742, 0.3018, 0.3889], ["O", "2c", 0.6454, 0.2055, 0.2296], ["O", "2c", 0.7108, 0.1963, 0.7226]]}}, "values": {"formation_energy_eV_per_atom": -2.34, "energy_above_hull_meV_per_atom": 72, "band_gap_eV": 0.0, "states_at_fermi_level_per_eV_per_atom": 0.21, "unenhanced_sommerfeld_coefficient_mJ_per_K2_per_mol_of_atoms": 0.51, "density_g_per_cm3": 3.52, "volume_Å3_per_atom": 11.81, "magnetic_order": "antiferromagnetic", "kind_of_order_is_decided_in_this_method": false, "net_moment_μB_per_formula_unit": 0.0, "dimensions_of_bonding": 3, "is_polar": true, "nearest_neighbours_Å": {"P–O": 1.5, "Fe–O": 1.92, "Mn–O": 1.94, "Mg–O": 1.95}, "neighbours": {"Mg": "4 O (1 at 1.95, 1 at 1.97 and 2 at 2.05 Å) [MgO₄ tetrahedron, angles 100 to 118°]", "Mn1": "6 O at 1.98 to 2.34 Å [MnO₆ octahedron, uneven bonds, angles 67 to 101°]", "Mn2": "6 O (4 at 1.94 to 2.01 and 2 at 2.50 Å)", "Fe1": "6 O at 1.95 to 2.31 Å [FeO₆ octahedron, uneven bonds, angles 63 to 118°]", "Fe2": "6 O at 1.92 to 2.13 Å", "P1, P2, P3 and P4": "4 O at 1.50 to 1.58 Å", "O1, O5 and O7": "1 P at 1.50 to 1.52 Å and 1 Mn at 1.97 to 2.01 Å (P–O–Mn 132 to 147°)", "O2": "1 P at 1.54 Å, 1 Mg at 1.97 Å and 1 Fe at 2.14 Å", "O3": "1 P at 1.55 Å, 1 Mg at 1.95 Å and 1 Mn at 2.24 Å", "O4, O6 and O8": "1 P at 1.50 to 1.52 Å and 1 Fe at 1.92 to 1.95 Å (P–O–Fe 129 to 149°)", "O9": "1 P at 1.58 Å, 1 Mg at 2.05 Å and 2 Mn at 2.34 and 2.50 Å", "O10 and O11": "1 P at 1.54 to 1.57 Å and 2 Fe at 2.05 to 2.31 Å", "O12": "1 P at 1.57 Å and 2 Mn at 1.94 and 2.11 Å"}, "shortest_distances_of_other_pairs_Å": {"Mg–Mn": 2.79, "Mg–Fe": 3.45, "Mn–Mn": 3.67, "Fe–Fe": 3.83}, "lowest_mixture_of_other_formulas": [{"formula": "MgMnP2O7", "space_group": "C2", "share_of_atoms": 0.44, "formation_energy_eV_per_atom": -2.666, "structure_is_from": "the Materials Project"}, {"formula": "FePO4", "space_group": "P-1", "share_of_atoms": 0.24, "formation_energy_eV_per_atom": -2.197, "structure_is_from": "the Materials Project"}, {"formula": "Mn2P2O7", "space_group": "C2/m", "share_of_atoms": 0.22, "formation_energy_eV_per_atom": -2.459}, {"formula": "Fe2O3", "space_group": "R-3c", "share_of_atoms": 0.1, "formation_energy_eV_per_atom": -1.703, "structure_is_from": "the Materials Project"}], "energy_above_that_mixture_meV_per_atom": 72}, "notes_on_the_results": {"notes": ["Through its 4 O, Mg shares an edge with 1 Mn, and corners with 3 Mn, 1 Fe and 4 P. Through its 6 O, Mn1 shares edges with 1 Mg and 1 P, and corners with 1 Mg, 4 Mn (Mn–O–Mn 117 to 130°) and 4 P. Through its 6 O, Mn2 shares an edge with 1 P, and corners with 2 Mg, 4 Mn (Mn–O–Mn 117 to 130°) and 4 P. Through its 6 O, Fe1 shares an edge with 1 P, and corners with 1 Mg, 4 Fe (Fe–O–Fe 129 to 133°) and 4 P. Through its 6 O, Fe2 shares an edge with 1 P, and corners with 4 Fe (Fe–O–Fe 129 to 133°) and 4 P. Through its 4 O, each P shares edges with 0 to 1 Mn and 0 to 1 Fe, and corners with 0 to 2 Mg, 1 to 3 Mn and 1 to 3 Fe.", "The FePO₄ in the mixture lies 17 meV per atom below a measured form, which is in space group P3_121 (COD 1518115).", "No other structure of this formula was found to lie lower.", "The magnetic order is undecided, since the lowest states are too close to rank with confidence.", "Occupations of the d shells' natural orbitals, out of 1 for each spin, with U = 2.5 eV on Fe and 1.7 eV on Mn: Mn1, majority 1.00 × 3, 0.98, 0.97 and minority 0.09, 0.08, 0.04, 0.03, 0.02; Mn2, majority 1.00 × 2, 0.99 × 2, 0.66 and minority 0.16, 0.09, 0.06, 0.05, 0.04; Fe1, majority 1.00 × 3, 0.99 × 2 and minority 0.73, 0.13, 0.10, 0.05 × 2; Fe2, majority 1.00 × 2, 0.99 × 3 and minority 0.21 × 2, 0.12, 0.10, 0.08.", "The electrons with a U may settle in several states, and this is the lowest that a search found in this cell.", "Any gap is under 0.05 eV. Its Fermi level lies about 0.3 eV above a gap of about 0.3 eV, with 2 electrons between them for every 50 atoms, and about 0.3 eV below a gap of about 0.7 eV, with 2 holes between them for every 50 atoms.", "The crystal comes out as a metal with its U, which suits insulators: a U favours moments, and an order of charges or orbitals that would open a gap can be missed."]}, "run_times": {"relaxation_and_ground_state": ["The learned potential PET-OMat, first guess at the structure, which DFT may not use (25 atoms): 12 s on 4 vCPUs (AMD EPYC).", "r²SCAN+U single point, 49 runs (spin-polarised): from 19 s (25 atoms, 36 k-points) to 4.0 min (50 atoms, 160 k-points) on 16 vCPUs (AMD EPYC), summing to 41 min.", "r²SCAN+U single point (25 atoms, 36 k-points, spin-polarised): 51 s on 4 vCPUs (AMD EPYC).", "r²SCAN+U search for the lowest filling of the orbitals (25 atoms, 8 k-points, spin-polarised, light settings): 12 min on 4 vCPUs (AMD EPYC).", "r²SCAN+U search for the lowest filling of the orbitals (50 atoms, 9 k-points, spin-polarised, light settings): 46 s on 16 vCPUs (AMD EPYC).", "r²SCAN+U relaxation, 5 runs (spin-polarised): from 1.8 min (25 atoms, 140 k-points, 9 steps) to 5.5 min (50 atoms, 64 k-points, 11 steps) on 16 vCPUs (AMD EPYC), summing to 15 min.", "r²SCAN+U single point with band energies (50 atoms, 160 k-points, bands at 139 k-points, spin-polarised): 6.1 min on 16 vCPUs (AMD EPYC).", "Together these used 18 vCPU-hours."]}}